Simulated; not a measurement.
{"formula": "Y3MgNi14", "space_group": "R3m", "property": "electric field gradients and quadrupole couplings", "method": {"name": "r²SCAN", "program": "our DFT code", "known_error": "In our tests on 74 crystals, none a known magnet or with a U, 83 quadrupole couplings lay typically 10% from the measured ones, but small ones can be far off, and in four salts with nearly degenerate d orbitals Fe's Mössbauer splittings were mostly 1.6 to 3 times too large."}, "notes": ["The gradients are for atoms at rest. Vzz is the tensor's principal value of largest size. A coupling is the size of eQVzz/h, for the isotope's tabulated quadrupole moment Q (Stone, IAEA, INDC(NDS)-0833, 2021). A site's number counts its element's sites in the structure's order.", "The gradients are those of the magnetic state, whose order, uneven filling of the orbitals or slight distortion can give a site a gradient or an asymmetry that the structure's symmetry forbids. Where it makes a site's atoms differ, the largest is given. An NQR line leaves out the hyperfine field of that order, which would split it."], "caution": "Some of these results are doubtful; see the notes after them.", "structure": {"cell": {"a": 4.86, "c": 35.54}, "sites": [["Y", "3a", 0, 0, 0], ["Y", "3a", 0, 0, 0.0997], ["Y", "3a", 0, 0, 0.2054], ["Mg", "3a", 0, 0, 0.2978], ["Ni", "3a", 0, 0, 0.4285], ["Ni", "3a", 0, 0, 0.539], ["Ni", "3a", 0, 0, 0.6501], ["Ni", "3a", 0, 0, 0.7617], ["Ni", "3a", 0, 0, 0.8727], ["Ni", "9b", 0.1657, 0.8343, 0.3737], ["Ni", "9b", 0.1668, 0.8332, 0.4841], ["Ni", "9b", 0.1668, 0.8332, 0.5944]], "relaxed_in": "r²SCAN", "starting_structure": "a guess, made by putting other elements into another crystal's structure, and relaxing or resizing it with learned potentials"}, "values": {"sites": {"Y1": {"Vzz_1e21_V_per_m2": 0.55, "asymmetry": 0.0}, "Y2": {"Vzz_1e21_V_per_m2": 7.08, "asymmetry": 0.0}, "Y3": {"Vzz_1e21_V_per_m2": 6.41, "asymmetry": 0.0}, "Mg": {"Vzz_1e21_V_per_m2": 0.48, "asymmetry": 0.0, "Vzz_axis": "along c", "isotope": "25Mg", "quadrupole_coupling_size_MHz": 2.32, "highest_NQR_line_MHz": 0.696}, "Ni1": {"Vzz_1e21_V_per_m2": 0.22, "asymmetry": 0.0, "isotope": "61Ni", "quadrupole_coupling_size_MHz": 0.857, "highest_NQR_line_MHz": 0.428}, "Ni2": {"Vzz_1e21_V_per_m2": 0.38, "asymmetry": 0.0, "isotope": "61Ni", "quadrupole_coupling_size_MHz": 1.48, "highest_NQR_line_MHz": 0.739}, "Ni3": {"Vzz_1e21_V_per_m2": -1.92, "asymmetry": 0.0, "isotope": "61Ni", "quadrupole_coupling_size_MHz": 7.53, "highest_NQR_line_MHz": 3.76}, "Ni4": {"Vzz_1e21_V_per_m2": 1.48, "asymmetry": 0.0, "isotope": "61Ni", "quadrupole_coupling_size_MHz": 5.79, "highest_NQR_line_MHz": 2.9}, "Ni5": {"Vzz_1e21_V_per_m2": -0.13, "asymmetry": 0.0, "isotope": "61Ni", "quadrupole_coupling_size_MHz": 0.506, "highest_NQR_line_MHz": 0.253}, "Ni6": {"Vzz_1e21_V_per_m2": -2.75, "asymmetry": 0.56, "isotope": "61Ni", "quadrupole_coupling_size_MHz": 10.8, "highest_NQR_line_MHz": 5.67}, "Ni7": {"Vzz_1e21_V_per_m2": 1.71, "asymmetry": 0.68, "isotope": "61Ni", "quadrupole_coupling_size_MHz": 6.7, "highest_NQR_line_MHz": 3.6}, "Ni8": {"Vzz_1e21_V_per_m2": -1.69, "asymmetry": 0.15, "isotope": "61Ni", "quadrupole_coupling_size_MHz": 6.63, "highest_NQR_line_MHz": 3.33}}}, "ground_state": {"method": "r²SCAN", "program": "our DFT code", "energy_above_hull_meV_per_atom": 3, "magnetic_order": "ferromagnetic", "kind_of_order_is_decided_in_this_method": false}, "notes_on_the_results": {"notes": ["The gradient at Ni1, Ni2, Ni3, Ni4, Ni5, Ni6, Ni7 and Ni8 is less sure than the known error says. In our repeats of gradients over 0.3 × 10²¹ V/m² that passed our other checks, our DFT code's and VASP's sizes differed by over a quarter at 17 of 48 sites of Ni and 12 of 44 of Ir, against 4% of all others.", "At Y1, Y2, Y3, Ni1, Ni2, Ni3, Ni4, Ni5, Ni6, Ni7 and Ni8, a coarser mesh of k-points may change the gradient by up to a quarter, or by 0.04 × 10²¹ V/m² where it is small.", "The remaining notes are on the crystal's structure and ground state.", "The magnetic order is undecided, since the lowest states are too close to rank with confidence. DFT often gives a metal weak moments that the real one lacks, so this one's may not be real."]}, "run_times": {"this_property": ["Our DFT code, r²SCAN single point with electric field gradients, 2 runs (18 atoms, spin-polarised): 1.8 min (432 k-points) and 3.8 min (968 k-points) on 16 vCPUs (AMD EPYC)."]}}